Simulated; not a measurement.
{"formula": "CaCuSb", "space_group": "P6_3/mmc", "property": "point defect", "of": {"defect": "Nd on Ca's site"}, "method": {"name": "r²SCAN supercell at one k-point, searched from several starting structures in PBEsol, corrected for its size, and set against HSE06's band edges, with the 4f electrons of Nd held in the core, as many as Nd³⁺ has", "program": "VASP 6.6.1, with our DFT code for the band edges and the permittivity, and pydefect 0.10.1 for the correction", "known_error": "This sort of defect wasn't checked systematically, but donors' levels deeper than 0.1 eV were 0.4 eV from measured ones on average, and anion vacancies' 0.6 eV; any level at which the 4f shell of Nd gains or loses an electron is missing, and so is any charge that needs one; formation energies were 0.5 eV off for Schottky and Frenkel pairs, nearly all in halides, and a like calculation of neutral oxygen vacancies was 0.8 eV off; those tests had no host whose gap r²SCAN closes."}, "notes": ["Charges from +1 to −3 were calculated, in a supercell of 48 atoms whose images lie 11.3 Å apart. There, at one mean-value k-point, away from Γ, VASP relaxed 18 defect structures with PBEsol, and then, with r²SCAN, the best at each charge that the defect held. A relaxation stops, often at its first step in the second functional, once it is predicted to gain under 4 meV more in the first or 8 meV in the second, and that gain is counted. One that runs out of steps may have up to 50 meV left. The size correction (after Kumagai and Oba) uses a static permittivity of 18 to 24 by axis, from our DFT code's perturbation theory with r²SCAN. That functional gives this crystal next to no gap, so the permittivity is a rough one, from a coarse k-mesh that avoids the points of high symmetry, and with the response to a field in HSE06."], "caution": "Some of these results are doubtful; see the notes after them.", "values": {"host_band_gap_eV": 0.29, "stable_charges": [1, 0], "transition_levels": [{"charges": "+1/0", "above_valence_band_eV": 0.12, "below_conduction_band_eV": 0.18, "kind": "probably a shallow donor"}], "formation_energy_with_fermi_level_at_valence_band_top_eV": {"+1": 0.76, "0": 0.88}, "formation_energy_with_fermi_level_in_mid_gap_eV": 0.88, "growth_for_these_energies": {"favours_the_defect": "most", "chemical_potentials_from_elements_at_0_K_eV": {"Nd": -1.92, "Ca": -1.39}, "in_equilibrium_with": ["elemental Cu", "solid NdSb from the Materials Project"]}, "unpaired_electrons_outside_4f_shells": {"+1": 0, "0": 1}}, "structure": {"cell": {"a": 4.432, "c": 8.241}, "sites": [["Ca", "2a", 0, 0, 0], ["Cu", "2c", "1/3", "2/3", 0.25], ["Sb", "2d", "1/3", "2/3", 0.75]], "relaxed_in": "r²SCAN", "starting_structure": "a measured one from the Crystallography Open Database"}, "ground_state": {"method": "r²SCAN", "program": "our DFT code", "energy_above_hull_meV_per_atom": 0, "magnetic_order": "none"}, "notes_on_the_results": {"notes": ["Aligned by the mean electrostatic potential, HSE06's valence-band top lies 0.22 eV below r²SCAN's, and its conduction-band bottom 0.09 eV above r²SCAN's, whose bands overlap by 0.01 eV with the supercell's settings. Since its bands meet or nearly do, r²SCAN's edges needn't be the same states as HSE06's, so whatever rests on them is rough. Spin–orbit coupling is left out, and may narrow that gap by up to a few tenths of an eV. Unless it is said below, a deep level stays put while those edges move, so its depth changes by that edge's shift.", "At a charge of 0 the electron has a wide orbital made of the band's own states, so that electron's energy is counted from the conduction-band bottom, and moves with it from r²SCAN to HSE06.", "At a charge of +1, it has 6 Sb at 3.28 Å, 6 Cu at 3.28 Å and 8 Ca at 4.13 to 4.46 Å, where Ca had 6 Cu at 3.29 Å, 6 Sb at 3.29 Å and 8 Ca at 4.12 to 4.43 Å. At a charge of 0, with one unpaired electron and 38% of the atoms' spin on one Nd, it has 6 Cu at 3.23 to 3.29 Å, 6 Sb at 3.28 to 3.32 Å and 8 Ca at 4.15 to 4.43 Å, where Ca had 6 Cu at 3.29 Å, 6 Sb at 3.29 Å and 8 Ca at 4.12 to 4.43 Å.", "The 4f electrons of Nd are held in the core, so any band edge, level or trapping that they would bring is left out. At a charge of −1 the extra electrons spread widely from each of the search's usual starting structures that settled in PBEsol, whose conduction band lies too low. So four distorted starting structures were relaxed again at a k-point where that band lies 0.10 eV higher. The lowest structure that kept those electrons localised gave no such state back at the usual k-point, with its atoms held. A DX centre isn't ruled out.", "These further numbers aren't settled. A state at a charge of −1 isn't counted, since a carrier is too loosely held for this method to be trusted on its energy. If it is counted, then by r²SCAN's own states, at +1, 0, −1, −2 and −3, (0/−1) lies 0.10 eV below the conduction-band bottom. A carrier in a wide orbital is counted from its band edge there, and moves with it from r²SCAN to HSE06. The energy of so spread an electron depends on the cell. At its one k-point, the perfect crystal's lowest empty level lies 0.19 eV above the conduction-band bottom.", "With the Fermi level at the valence-band top, the formation energy is 1.71 eV at a charge of −2 and 2.44 eV at −3. By these runs those charges are never stable, and in a larger cell the defect may not keep them.", "The level (+1/0) is probably shallow, since nearly all of its depth is the correction for the cell's size. Only the nearest neighbours are listed, so longer bonds may be left out.", "The remaining notes are on the crystal's structure and ground state.", "The ground state's bands, in r²SCAN, touch or overlap only slightly, and that functional can close a real gap.", "Spin–orbit coupling takes the ground state's density of states at the Fermi level from 0.02 to 0.06 per eV per atom."]}, "run_times": {"this_property": ["Our DFT code, r²SCAN single point (6 atoms, 75 k-points): 5 s on 4 vCPUs (AMD EPYC).", "Our DFT code, HSE06 single point with band energies (6 atoms, 144 k-points, bands at 1 k-point): 30 s on 16 vCPUs (AMD EPYC).", "Our DFT code, r²SCAN single point with band energies (6 atoms, 196 k-points, bands at 4 k-points): 7 s on 4 vCPUs (AMD EPYC).", "Our DFT code, r²SCAN DFPT permittivity and Born charges with their ground state, stopped by an error (6 atoms, 75 k-points): 73 s on 16 vCPUs (AMD EPYC).", "Our DFT code, HSE06 DFPT permittivity and Born charges with their ground state (6 atoms, 75 k-points): 12 min on 16 vCPUs (AMD EPYC).", "Our DFT code, r²SCAN DFPT Γ-point phonons with their ground state (6 atoms, 75 k-points): 8.6 min on 4 vCPUs (AMD EPYC).", "pydefect, finite-size charge corrections, 21 runs: 2 to 4 s each on 4 vCPUs (AMD EPYC), summing to 50 s.", "Its runs, timed or not, include those on the perfect crystal, and any on an element, but not those behind its hull of competing phases."]}}